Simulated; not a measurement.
{"material": "amorphous In₇₃Zn₂₇ oxide", "family": "amorphous oxide semiconductors", "design": {"base": "In", "second": "Zn", "second_percent": 27, "third": null, "third_percent": 0, "fourth": null, "fourth_percent": 0}, "nominal_atomic_percent": {"In": 30.87, "O": 57.72, "Zn": 11.42}, "method": "One cell of this glass, which learned potentials quenched from the melt and DFT then relaxed. One cell's values scatter about the glass's. Springs kept the hot anions from pairing. So fast a quench leaves more disorder than a real glass has, and the composition may really crystallise or unmix. VASP then calculated the cells in r²SCAN+rVV10 at one k-point, without spin. A cell counts as relaxed if no force is over 0.15 eV/Å. A learned potential proposes how the ions follow a strain or a field, and directions in which it slides are pinned. That can leave one cell's modulus a fifth too high. The moduli are Voigt's averages, an upper bound. Neighbours are counted within 1.32 times the cation's usual distance to its three nearest anions, and their means are over the cations. The mean bond length averages each kind of bond's median. The formation energy is from the elements' crystals and molecules, whose runs had their own cutoff and k-meshes, with no correction. The electrons' responses are plain r²SCAN's. ε∞ is from our DFT code, by perturbation theory on a 3×3×3 mesh, with the cells as VASP had relaxed them. The ions' part of κ is VASP's, with Born charges from a finite field at one k-point. The spectrum is VASP's, of independent electrons on a 3×3×3 mesh, with the empty bands raised by HSE06's shift. Tauc's line is fitted where α is 30,000 to 200,000 per cm, and no gap is given where it ends well below the cells' lowest transitions. The index is at 633 nm, from our DFT code's ε∞, with that spectrum's dispersion.", "check_against_measurements": {"summary": "Against measurements on dense films and bulk glasses of oxides and oxynitrides, this method's mean error, and its root-mean-square error in a change, were: density 1% low and 5% (45 cases); Young's modulus 18% low and 21% (29 cases); index 1% high and 3% (34 cases); dielectric constant κ 3% low and 37% (76 cases); Tauc gap 13% low and 23% (31 cases, and 1 with no value). Over amorphous materials of all sorts, they were 1% high and 2% for 50 bond lengths, and 1% high and 13% for 53 coordination numbers. No formation energy or thermal conductivity was compared. Those cases had ε∞ from VASP's finite field at one k-point, so the index and κ with our DFT code's ε∞ haven't been compared with measurements.", "properties": {"density": {"bar": "met", "least_change_taken_as_resolved": "12%"}, "Young's modulus": {"bar": "missed, with an error in a change of 21% (23% among films), against a bar of 11% and 64% for predicting no change", "least_change_taken_as_resolved": "26%"}, "refractive index": {"bar": "missed, with an error in a change of 4.1% among films, against a bar of 3.5% and 19% for predicting no change", "least_change_taken_as_resolved": "7%"}, "dielectric constant κ": {"bar": "missed, with an error in a change of 37% (45% among films), against a bar of 15% and 90% for predicting no change", "least_change_taken_as_resolved": "57%"}, "mean bond length": {"bar": "missed, with an error in a change of 2.7% among films, against a bar of 2% and 22% for predicting no change", "least_change_taken_as_resolved": "4%"}, "mean coordination number": {"bar": "missed, with an error in a change of 13% (15% among films), against a bar of 10% and 69% for predicting no change", "least_change_taken_as_resolved": "17%"}}}, "atoms_in_the_cell": {"In": 30, "O": 56, "Zn": 11}, "density_g_per_cm3": 6.54, "youngs_modulus_gpa": 104.158, "mean_coordination": 5.146, "mean_bond_length_angstrom": 2.121, "formation_energy_ev_per_atom": -1.721, "static_dielectric_constant": 14.997, "refractive_index": 2.193, "bulk_modulus_gpa": 110.89, "shear_modulus_gpa": 38.765, "electronic_dielectric_constant": 4.468, "hse06_gap_between_levels_at_gamma_ev": 2.223, "failures": [], "structure_from_the_learned_potential": {"cubic_cell_side_angstrom": 10.895, "positions_angstrom": {"In": [[10.459, 3.052, 4.124], [8.346, 0.006, 5.219], [0.352, 1.131, 6.439], [2.381, 6.411, 2.047], [10.485, 8.436, 0.531], [6.364, 0.902, 2.205], [3.243, 7.354, 5.213], [1.573, 3.205, 1.565], [5.356, 6.233, 8.236], [3.319, 1.071, 4.64], [8.528, 6.009, 5.689], [0.607, 9.321, 3.699], [5.612, 6.402, 3.012], [7.622, 3.889, 2.869], [6.249, 2.763, 9.779], [6.272, 8.346, 5.833], [9.767, 0.455, 1.765], [6.807, 8.812, 0.103], [10.618, 5.422, 10.411], [0.911, 1.662, 9.552], [8.265, 8.708, 2.953], [2.496, 4.277, 4.602], [4.156, 0.415, 10.654], [8.448, 2.834, 7.311], [0.248, 9.117, 7.466], [4.043, 2.519, 7.495], [2.88, 4.613, 9.68], [7.412, 5.726, 0.276], [9.011, 10.814, 9.107], [8.595, 7.682, 8.471]], "O": [[0.274, 3.47, 10.805], [6.12, 6.998, 10.058], [6.884, 10.183, 6.45], [3.998, 7.623, 1.39], [3.708, 5.686, 3.584], [2.055, 7.936, 3.608], [7.171, 6.714, 7.259], [2.113, 8.486, 6.894], [4.641, 7.549, 6.776], [7.506, 9.351, 9.138], [5.315, 2.052, 0.676], [9.244, 4.712, 4.032], [7.057, 7.421, 1.762], [0.957, 5.377, 8.726], [5.987, 2.588, 3.408], [10.146, 7.73, 2.626], [5.524, 10.17, 1.006], [1.359, 0.129, 8.067], [6.395, 2.613, 6.749], [0.982, 4.784, 2.983], [1.392, 0.107, 4.896], [0.631, 10.006, 1.633], [3.926, 3.031, 5.517], [0.26, 1.859, 2.571], [8.672, 9.631, 0.991], [10.475, 2.368, 8.008], [7.049, 10.406, 3.551], [9.202, 1.911, 5.403], [0.98, 3.095, 5.641], [3.007, 2.717, 3.071], [2.32, 5.689, 6.124], [3.06, 4.551, 0.847], [5.006, 8.146, 4.097], [0.938, 6.795, 0.548], [3.706, 9.611, 9.556], [7.954, 7.776, 4.762], [9.96, 7.462, 6.946], [9.355, 4.63, 6.964], [6.078, 4.778, 1.659], [7.876, 3.976, 9.98], [9.982, 1.067, 10.591], [9.678, 10.281, 3.725], [9.696, 10.58, 6.969], [4.897, 4.199, 8.791], [10.325, 9.108, 9.411], [4.973, 1.3, 8.949], [3.643, 10.891, 2.883], [7.664, 1.436, 8.714], [2.329, 2.947, 8.574], [9.093, 6.826, 10.323], [4.015, 0.479, 6.56], [2.31, 1.376, 0.291], [9.098, 4.814, 1.34], [6.648, 5.157, 4.502], [3.406, 6.561, 9.136], [8.255, 2.01, 1.811]], "Zn": [[2.032, 0.371, 1.933], [3.125, 10.053, 7.73], [3.851, 7.926, 10.417], [10.191, 5.831, 2.664], [6.101, 0.626, 7.473], [5.814, 3.511, 5.152], [4.574, 3.427, 1.989], [0.368, 4.143, 7.321], [4.378, 9.166, 2.532], [1.989, 6.717, 7.743], [9.171, 2.918, 0.19]]}}, "structure_relaxed_by_dft": {"cubic_cell_side_angstrom": 10.871, "positions_angstrom": {"In": [[10.43, 3.053, 4.109], [8.298, 0.038, 5.206], [0.347, 1.132, 6.413], [2.377, 6.396, 2.028], [10.493, 8.437, 0.522], [6.304, 0.905, 2.225], [3.21, 7.33, 5.184], [1.563, 3.221, 1.545], [5.365, 6.179, 8.213], [3.324, 1.076, 4.641], [8.504, 5.993, 5.661], [0.586, 9.285, 3.689], [5.586, 6.406, 2.985], [7.598, 3.884, 2.857], [6.232, 2.745, 9.806], [6.239, 8.312, 5.812], [9.733, 0.462, 1.764], [6.81, 8.809, 0.095], [10.583, 5.422, 10.355], [0.919, 1.668, 9.526], [8.242, 8.697, 2.943], [2.49, 4.256, 4.597], [4.106, 0.399, 10.677], [8.427, 2.844, 7.341], [0.264, 9.107, 7.416], [4.089, 2.459, 7.486], [2.877, 4.582, 9.646], [7.388, 5.722, 0.265], [9.03, 10.789, 9.099], [8.595, 7.683, 8.428]], "O": [[0.275, 3.477, 10.765], [6.073, 7.004, 10.035], [6.85, 10.146, 6.428], [4.023, 7.578, 1.404], [3.699, 5.662, 3.58], [2.06, 7.932, 3.565], [7.167, 6.698, 7.248], [2.134, 8.472, 6.859], [4.63, 7.429, 6.721], [7.495, 9.354, 9.099], [5.269, 2.056, 0.698], [9.224, 4.711, 4.017], [7.05, 7.404, 1.747], [0.963, 5.359, 8.697], [5.966, 2.592, 3.419], [10.125, 7.723, 2.611], [5.517, 10.149, 0.999], [1.35, 0.124, 8.042], [6.393, 2.581, 6.764], [0.979, 4.783, 2.964], [1.388, 0.107, 4.853], [0.635, 9.998, 1.641], [3.924, 3.036, 5.526], [0.261, 1.858, 2.556], [8.661, 9.618, 0.97], [10.45, 2.369, 7.99], [7.018, 10.385, 3.549], [9.164, 1.934, 5.391], [0.982, 3.071, 5.621], [2.972, 2.706, 3.07], [2.182, 5.697, 6.063], [3.058, 4.557, 0.841], [4.98, 8.143, 4.086], [0.934, 6.775, 0.532], [3.666, 9.569, 9.569], [7.93, 7.761, 4.744], [9.958, 7.454, 6.891], [9.331, 4.631, 6.947], [6.06, 4.77, 1.64], [7.867, 3.978, 9.931], [9.983, 1.068, 10.58], [9.646, 10.269, 3.724], [9.662, 10.561, 6.943], [4.908, 4.16, 8.789], [10.334, 9.077, 9.373], [4.977, 1.245, 8.973], [3.668, 0.041, 2.857], [7.663, 1.432, 8.758], [2.363, 2.902, 8.553], [9.059, 6.828, 10.29], [4.002, 0.453, 6.54], [2.288, 1.388, 0.31], [9.063, 4.796, 1.331], [6.632, 5.161, 4.486], [3.418, 6.518, 9.103], [8.212, 1.999, 1.805]], "Zn": [[1.976, 0.46, 2.021], [3.132, 10.024, 7.736], [3.929, 7.862, 10.385], [10.17, 5.826, 2.65], [6.161, 0.524, 7.599], [5.822, 3.505, 5.171], [4.545, 3.445, 1.998], [0.377, 4.163, 7.262], [4.343, 9.159, 2.525], [1.996, 6.707, 7.728], [9.157, 2.916, 0.187]]}}, "run_times": ["melt and quench on the learned potential PET-MAD-S 1.6, 6 runs (97 to 99 atoms): 2,099 to 8,971 s each on 16 vCPUs (AMD EPYC, Intel Xeon).", "r²SCAN response to a field in our DFT code, 4 runs (97 atoms): 26 to 34 s each on one H100."]}